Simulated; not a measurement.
{"formula": "PbSe", "space_group": "P6_3mc", "property": "Seebeck coefficient against doping and temperature", "of": {"carriers": "holes"}, "method": {"name": "Boltzmann equation at a constant relaxation time, on r²SCAN's bands with spin–orbit coupling and without rVV10", "program": "The DFT code and BoltzTraP2 26.3.1", "known_error": "In our tests on six undoped semimetals at 300 K, it had the wrong sign in four, and missed the measured coefficients by 9 to 177 μV/K. In later tests with the DFT code on ScAs and WSi₂, whose bands overlap by over 1 eV, it had the right signs, and missed their small coefficients by up to 7 μV/K. In our tests on 18 doped crystals with gaps under 1 eV in r²SCAN, it missed 76 measured coefficients by 24 μV/K in the median, and nine in ten by under 100."}, "notes": ["BoltzTraP2 interpolated the bands from 254 k-points that symmetry leaves distinct, and misses further points near the edges by about 3 meV.", "Each mass is that of one parabolic band with as many holes and the same conductivity or Seebeck coefficient. Those are of the holes alone, and count the undoped crystal's own among them.", "The values without an axis are for grains of all orientations side by side.", "While one sign of carrier conducts, the coefficient depends on how the relaxation time changes with energy, and not on its length. The second set of values has scattering in proportion to the density of states, which in doped crystals missed measurements by more, nearly always falling short, and sometimes had the wrong sign.", "Doping only moves the Fermi level in the static crystal's bands, which is crude at 10²¹ per cm³. Phonon drag and polarons are left out, and whether the crystal can be so doped or so heated isn't calculated.", "The remaining notes are on the crystal's structure and ground state.", "Without spin–orbit coupling, the gap in r²SCAN+rVV10 of a compound of Pb, Bi or Po can be far wider than the real one, as it is in PbTe and Bi₂Te₃.", "With spin–orbit coupling a gap in r²SCAN+rVV10 is usually too narrow, so it needn't be nearer the real one than the gap without."], "caution": "Some of these results are doubtful; see the notes after them.", "structure": {"cell": {"a": 4.233, "c": 7.626}, "sites": [["Pb", "2a", 0, 0, 0], ["Se", "2b", "1/3", "2/3", 0.2242]], "relaxed_in": "r²SCAN+rVV10", "starting_structure": "a calculated one from the Alexandria database"}, "values": {"net_doping_per_cm3": [1e+18, 1e+19, 1e+20, 1e+21], "seebeck_coefficient_microvolt_per_K": {"300 K": [67, 114, 69, null], "600 K": [-21, 53, 124, null], "900 K": [-36, -7, 132, null]}, "seebeck_coefficient_with_scattering_by_density_of_states_microvolt_per_K": {"300 K": [118, 14, 17, null], "600 K": [52, 45, 19, null], "900 K": [24, 27, 32, null]}, "seebeck_coefficient_by_axis_microvolt_per_K": {"a": {"300 K": [75, 107, 63, null], "600 K": [-25, 46, 117, null], "900 K": [-48, -19, 124, null]}, "c": {"300 K": [55, 124, 75, null], "600 K": [-16, 62, 132, null], "900 K": [-22, 8, 141, null]}}, "conductivity_over_relaxation_time_1e18_per_ohm_m_s": {"300 K": [0.79, 2.1, 11, null], "600 K": [3.0, 3.2, 10, null], "900 K": [6.8, 6.8, 11, null]}, "conductivity_over_relaxation_time_by_axis_1e18_per_ohm_m_s": {"a": {"300 K": [0.71, 1.9, 8.4, null], "600 K": [2.5, 2.7, 8.1, null], "900 K": [5.7, 5.6, 8.6, null]}, "c": {"300 K": [0.95, 2.5, 15, null], "600 K": [3.9, 4.2, 15, null], "900 K": [9.2, 9.2, 16, null]}}, "undoped_seebeck_coefficient_microvolt_per_K": {"300 K": 19, "600 K": -30, "900 K": -39}, "undoped_seebeck_coefficient_with_scattering_by_density_of_states_microvolt_per_K": {"300 K": 129, "600 K": 52, "900 K": 23}, "undoped_seebeck_coefficient_by_axis_microvolt_per_K": {"a": {"300 K": 30, "600 K": -34, "900 K": -51}, "c": {"300 K": 1, "600 K": -26, "900 K": -25}}, "undoped_conductivity_over_relaxation_time_1e18_per_ohm_m_s": {"300 K": 0.72, "600 K": 3.0, "900 K": 6.8}, "undoped_conductivity_over_relaxation_time_by_axis_1e18_per_ohm_m_s": {"a": {"300 K": 0.64, "600 K": 2.5, "900 K": 5.7}, "c": {"300 K": 0.88, "600 K": 3.9, "900 K": 9.2}}, "undoped_carriers_of_each_sign_per_cm3": {"300 K": 1.6e+18, "600 K": 1.1e+19, "900 K": 3e+19}, "fermi_level_below_the_valence_band_top_eV": {"300 K": [0.01, 0.07, 0.2, null], "600 K": [0.01, 0.04, 0.17, null], "900 K": [0.02, 0.03, 0.14, null]}, "conductivity_mass_in_electron_masses": {"300 K": [0.097, 0.14, 0.26, null], "600 K": [0.19, 0.2, 0.28, null], "900 K": [0.26, 0.26, 0.29, null]}, "seebeck_mass_in_electron_masses": {"300 K": [0.16, 0.21, 0.51, null], "600 K": [0.33, 0.35, 0.53, null], "900 K": [0.48, 0.49, 0.58, null]}, "highest_power_factor_over_relaxation_time_1e10_W_per_m_K2_s": {"300 K": 5.3, "600 K": 19, "900 K": 37}, "doping_at_that_power_factor_per_cm3": {"300 K": 2e+20, "600 K": 3e+20, "900 K": 5e+20}, "seebeck_coefficient_at_that_power_factor_microvolt_per_K": {"300 K": 50, "600 K": 84, "900 K": 95}, "with_a_coefficient_of_at_least_100_microvolt_per_K": {"highest_power_factor_over_relaxation_time_1e10_W_per_m_K2_s": {"300 K": 3.9, "600 K": 18, "900 K": 36}, "doping_at_that_power_factor_per_cm3": {"300 K": 3e+19, "600 K": 2e+20, "900 K": 4e+20}, "seebeck_coefficient_at_that_power_factor_microvolt_per_K": {"300 K": 100, "600 K": 101, "900 K": 101}}, "gap_of_these_bands_eV": 0.06}, "ground_state": {"method": "r²SCAN+rVV10", "program": "dft", "energy_above_hull_meV_per_atom": 56, "magnetic_order": "none"}, "notes_on_the_results": {"notes": ["The undoped crystal's own electrons and holes change the coefficient by 10 μV/K or more up to 10¹⁸ per cm³ at 300 K, up to 10¹⁹ at 600 K and up to 10²⁰ at 900 K, and the second set's often at heavier doping and lower temperature too. Those values, of which some even have their sign reversed, hang on the gap, and on giving electrons and holes the same relaxation time. r²SCAN usually makes a gap too narrow. HSE06 gives these bands a gap of 0.11 eV.", "The bands have a gap of 0.06 eV, against a gap of 0.37 eV without spin–orbit coupling. A narrow gap or an overlap can change much with the method, and these results with it.", "Within 0.3 eV of their top, the valence bands have maxima at a point near k = (0.05, 0, 0) (one valley, in one spin–orbit branch) and at K (2 valleys, 0.09 eV lower). Here k is in the reciprocal axes of the conventional cell. Valleys with a barrier of under 15 meV between them count as one. Where the coupling parts the spins, a valley that is named for a point may lie beside it.", "The undoped values hang on the gap, and the coefficient above all on the assumption that electrons and holes have the same relaxation time. At 600 and 900 K the two sets disagree even in its sign, so the bands alone don't settle it.", "A null Seebeck coefficient at one doping is where the Fermi level would lie over 0.5 eV beyond the gap, which wasn't calculated.", "The highest power factor is sought among the dopings of 10¹⁷ to 10²¹ per cm³ that give the coefficient the carriers' own sign, and leave the Fermi level within 0.5 eV of the gap. At 300, 600 and 900 K its coefficient is under 100 μV/K in size, so the carriers' own conduction of heat would leave a poor thermoelectric.", "The remaining notes are on the crystal's structure and ground state.", "The crystal lies 56 meV per atom above another structure of this formula, a measured one (COD 9011360) in space group Fm-3m."]}, "run_times": {"this_property": ["r²SCAN single point, 2 runs (4 atoms): 5 s (108 k-points) and 12 s (405 k-points) on 4 vCPUs (Intel Xeon).", "r²SCAN single point with band energies, 4 runs (4 atoms, 256 k-points): from 11 s (bands at 10 k-points) to 26 s (bands at 110 k-points) on 4 vCPUs (Intel Xeon), summing to 64 s.", "r²SCAN+SOC single point with band energies, 2 runs (4 atoms, 196 k-points): 35 s (bands at 36 k-points) and 37 s (bands at 35 k-points) on 4 vCPUs (Intel Xeon).", "r²SCAN+SOC single point with band energies, 2 runs (4 atoms, 196 k-points): 6 s (bands at 103 k-points) and 7 s (bands at 116 k-points) on 16 vCPUs (AMD EPYC).", "BoltzTraP2, band interpolation and Boltzmann transport (4 atoms, 8 bands, 254 irreducible k-points): 13 s on 4 vCPUs (AMD EPYC).", "BoltzTraP2, band interpolation and search for valleys (4 atoms, 8 bands, 254 irreducible k-points): 10 s on 4 vCPUs (AMD EPYC).", "Together these used 15 vCPU-minutes."]}}